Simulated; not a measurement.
{"formula": "Pd4Si", "space_group": "P4/nbm", "property": "plasma frequency and Fermi velocity", "method": {"name": "r²SCAN", "program": "The DFT code and BoltzTraP2 26.3.1", "known_error": "In our tests on 28 metals, its plasma frequencies missed the measured ones by 13% in the median and were mostly too high, most of all in the magnets Fe and FeSn, at 1.7 and 2.6 times the measured."}, "notes": ["BoltzTraP2 interpolated the bands from 855 irreducible k-points. The sums over the Fermi surface are at 300 K, without spin–orbit coupling. The plasma frequency is Drude's, unscreened. All electrons are taken to have one mean free path λ, which isn't calculated. Correlations that make electrons heavier are left out."], "caution": "The crystal's structure or ground state is in some doubt; see the notes after the results.", "values": {"plasma_frequency_eV": 5.08, "rms_fermi_velocity_1e5_m_per_s": 5.97, "resistivity_times_mean_free_path_1e-16_ohm_m2": 11.9, "lowest_plasma_frequency_eV": 5.01, "highest_plasma_frequency_eV": 5.23, "resistivity_times_mean_free_path_along_best_axis_1e-16_ohm_m2": 10.9, "resistivity_times_mean_free_path_along_worst_axis_1e-16_ohm_m2": 12.5}, "structure": {"origin_choice": 2, "cell": {"a": 5.548, "c": 4.88}, "sites": [["Pd", "8m", 0.0788, 0.9212, 0.2586], ["Si", "2a", 0.25, 0.25, 0]], "relaxed_in": "r²SCAN", "starting_structure": "a calculated one from the Open Quantum Materials Database"}, "ground_state": {"method": "r²SCAN", "program": "dft", "energy_above_hull_meV_per_atom": 39, "magnetic_order": "none"}, "notes_on_the_results": {"notes": ["The plasma frequency is 5.01 eV in the ab plane and 5.23 along c, with a root mean square of 5.08. On their own k-mesh, these sums have 0.42 states per eV and atom at the Fermi level.", "The resistivity times λ is 12.5 × 10⁻¹⁶ Ω m² in the ab plane and 10.9 along c, with a harmonic mean of 11.9.", "The remaining notes are on the crystal's structure and ground state.", "Another structure of this formula, one from Alexandria in space group Cmmm, lies 18 meV per atom below the crystal."]}, "run_times": {"this_property": ["r²SCAN single point with band energies (10 atoms, 288 k-points, bands at 60 k-points): 16 s on 4 vCPUs (AMD EPYC).", "r²SCAN single point with band energies, 6 runs (10 atoms, 288 k-points): from 8 s (bands at 140 k-points) to 23 s (bands at 855 k-points) on 16 vCPUs (AMD EPYC), summing to 89 s.", "BoltzTraP2, band interpolation and Boltzmann transport, 4 runs (10 atoms, 6 bands): from 8 s (140 irreducible k-points) to 15 s (855 irreducible k-points) on 4 vCPUs (AMD EPYC), summing to 41 s.", "Together these used 28 vCPU-minutes."]}}